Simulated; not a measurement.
{"formula": "Rh2CrGe", "space_group": "Fm-3m", "property": "magnetic ground state among collinear orders", "method": {"name": "r²SCAN", "program": "dft", "known_error": "On metals of V to Ni other than oxides and halides in our tests, it told rightly whether a magnet has a net moment or is an antiferromagnet in 82 of 96, made strong magnets' net moments 14% too large on average, and gave moments to 13 of 22 that have no magnetic order. Its competing phases and elements may have used any of our builds. Put on one zero, their energies agreed within 0.13 meV per atom in nine of ten, but about one magnetic run in fifty ended in another state."}, "notes": ["The moments are spins alone, and a site's is that within a sphere whose radius is about 0.4 of its atom's shortest bond.", "The polarisation is averaged over about 0.1 eV.", "Moments that are too large can reverse the polarisation's sign, as they do in iron.", "r²SCAN puts the magnetic metals Cr, Fe and Co too low in energy beside many of their compounds, so one that has been made can seem unstable, most of all where that element is among its competing phases.", "In our tests r²SCAN made most magnetic metals' net moments too large, a few by over half. A weak moment can be several times too large, and even a large one may not be real."], "caution": "Some of these results are doubtful; see the notes after them.", "values": {"magnetic_order": "ferromagnetic", "kind_of_order_is_decided_in_this_method": true, "net_moment_μB_per_formula_unit": 4.04, "magnetisation_T": 0.86, "site_moments_μB": {"Rh": 0.42, "Cr": 3.04}, "spin_polarisation_at_fermi_level_percent": 91, "list_of_orders": [{"order": "parallel spins", "energy_meV_per_magnetic_atom": 0}, {"order": "spins opposed in 1/4 of the Cr–Cr pairs at 4.27 Å and half at 6.04 Å", "energy_meV_per_magnetic_atom": 59}, {"order": "spins opposed in half of the Cr–Cr pairs at 4.27 Å and all at 6.04 Å", "energy_meV_per_magnetic_atom": 67}, {"order": "spins opposed in 2/3 of the Cr–Cr pairs at 4.27 Å and none at 6.04 Å", "energy_meV_per_magnetic_atom": 90}]}, "structure": {"cell": {"a": 6.035}, "sites": [["Rh", "8c", 0.25, 0.25, 0.25], ["Cr", "4a", 0, 0, 0], ["Ge", "4b", 0.5, 0.5, 0.5]], "relaxed_in": "r²SCAN", "starting_structure": "a guess, made by putting other elements into another crystal's structure, and relaxing or resizing it with learned potentials"}, "ground_state": {"method": "r²SCAN", "program": "dft", "energy_above_hull_meV_per_atom": 58}, "notes_on_the_results": {"notes": ["By their coarse meshes of k-points, the list's energies can be several meV off.", "The crystal lies 58 meV per atom above another structure of this formula, one built by analogy with a form of Rh₂CrSn, in space group I4/mmm.", "This is the lowest state found from six collinear starts. The list's distances and energies, per Cr, are from rougher runs with fewer k-points, on the structure relaxed from parallel spins. With the two compared states relaxed and with the full k-points, the best other state of short period (spins opposed in half of the pairs at 4.27 Å and all at 6.04 Å) lies 67 meV per Cr higher. An order that turns over less often, as with two layers up and two down, or unevenly, as with one spin in four, lies closer to parallel spins, at +59 meV per Cr in the rougher runs, but isn't counted as the best other state. The list leaves out further states, from +132 up."]}}